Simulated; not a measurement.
{"formula": "NaNpW2O8", "space_group": "I-4", "property": "orbital make-up of the electronic states", "method": {"name": "r²SCAN+U (U = 1 eV on Np and 3 eV on W), with Löwdin's projections of the states", "program": "dft", "known_error": "We haven't tested it with a U on an f shell, and without a U another choice of orbitals often changes a share by 10 to 60% of itself, and typically moves a centre by 0.1 eV, or by 0.3 for an early metal's d and 0.7 for a metal's p."}, "notes": ["The DFT code projects the states on free atoms' orbitals, made orthogonal by Löwdin's method, and our own script averages over energy, so counts and shares are approximate.", "A shell's centre is the mean energy of the middle 80% of its filled states, over all its element's atoms, and its marks are the means around their 10% and 90% points. Its count includes its share of the bonds, so a formally empty shell has one too.", "What a shell has below the lowest energy that is counted, as in the 2s bands of N, O and F, is left out, so its count can be short.", "Energies are from the valence-band top, and states are counted down to −12 eV. A shell may have gaps between its marks, so its centre is a mean and needn't be a level. Weight in a distant band can pull a mark far out, and the centre too.", "The U lowers the filled states of the shell that it acts on and raises the empty ones, so these figures depend on its size.", "In reality the 5f states of Np are much changed by spin–orbit coupling and by correlation, which are left out, so their figures are only a rough guide.", "The shares of the highest filled and the lowest empty state are means over any states that are degenerate with them. Those within 0.3 eV can differ, since a flatter band nearby can outweigh that state.", "The rest of the states lies in shells that aren't named, such as most elements' outer s, or in no orbital, as between the atoms. Most metals' empty p shells aren't projected on, so their neighbours' counts and shares take in part of that weight.", "The d shell of Np is wide enough to take in part of the neighbours' states, so its weight in the filled states can be too high.", "These states are calculated without spin–orbit coupling, which would split W 5d.", "The remaining notes are on the crystal's structure and ground state.", "The ground state's moments on neptunium are the spins alone, without the orbital moments that spin–orbit coupling brings. The real moments on neptunium, and their order, may be quite different, or they may vanish.", "With spin–orbit coupling a gap in r²SCAN+U is usually too narrow, so it needn't be nearer the real one than the gap without.", "r²SCAN+U can choose the wrong magnetic order, or give one to a crystal that really has none."], "caution": "The crystal's structure or ground state is in some doubt; see the notes after the results.", "structure": {"cell": {"a": 5.324, "c": 11.463}, "sites": [["Na", "2a", 0, 0, 0], ["Np", "2c", 0, 0.5, 0.25], ["W", "2b", 0, 0, 0.5], ["W", "2d", 0, 0.5, 0.75], ["O", "8g", 0.1472, 0.236, 0.4122], ["O", "8g", 0.1558, 0.7376, 0.8337]], "relaxed_in": "r²SCAN+U (U = 1 eV on Np and 3 eV on W)", "starting_structure": "a calculated one from the Open Quantum Materials Database"}, "values": {"filled_shells": {"Np 6d": {"electrons_per_atom": 1.1, "centre_eV": -5.82, "lower_mark_eV": -7.2, "upper_mark_eV": -3.7}, "Np 5f": {"electrons_per_atom": 4.1, "centre_eV": -0.22, "lower_mark_eV": -2.2, "upper_mark_eV": -0.1}, "W 5d": {"electrons_per_atom": 3.1, "centre_eV": -6.4, "lower_mark_eV": -7.2, "upper_mark_eV": -5.1}, "O 2p": {"electrons_per_atom": 4.8, "centre_eV": -4.86, "lower_mark_eV": -6.9, "upper_mark_eV": -3.2}}, "shares_within_0.3_eV_of_the_valence_band_top_percent": {"Np 5f": 93, "O 2p": 4, "W 5d": 2, "Np 6d": 1, "the rest": 1}, "shares_within_0.3_eV_of_the_conduction_band_bottom_percent": {"W 5d": 59, "O 2p": 22, "Np 6d": 10, "Np 5f": 4, "the rest": 7}, "shares_of_the_highest_filled_state_percent": {"Np 5f": 92, "O 2p": 7, "Np 6d": 1}, "shares_of_the_lowest_empty_state_percent": {"W 5d": 59, "Np 6d": 15, "O 2p": 15, "Np 5f": 3, "the rest": 7}, "other_spins_edge_below_the_valence_band_top_eV": 2.84, "other_spins_edge_above_the_conduction_band_bottom_eV": 0.19, "top_and_bottom_have_opposite_spins": false}, "ground_state": {"method": "r²SCAN+U", "program": "dft", "energy_above_hull_meV_per_atom": 0, "magnetic_order": "ferromagnetic", "kind_of_order_is_decided_in_this_method": false}, "notes_on_the_results": {"notes": ["The remaining notes are on the crystal's structure and ground state.", "The magnetic order is undecided, since the lowest states are too close to rank with confidence.", "The gap depends on the order: in r²SCAN+U and on the same k-points, another state, with opposed spins and no net moment, has a gap that is 0.15 eV wider.", "An order of the f orbitals strains the crystal by up to 0.4% and shifts atoms by up to 0.02 Å, which is averaged out in the structure that is given.", "The electrons with a U may settle in several states, and this is the lowest that a search found in this cell."]}, "run_times": {"this_property": ["r²SCAN+U single point with density of states (12 atoms, 5×5×5 k-mesh, 12×12×12 k-mesh for the density of states, spin-polarised): 54 s on 16 vCPUs (AMD EPYC)."]}}